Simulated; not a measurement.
{"property": "formation energy and charge levels of a defect in a 2D semiconductor or insulator", "host": "monolayer SnS₂ (1T)", "formula": "SnS2", "defect": "Sb on a site of Sn beside O on a site of S", "symbol": "Sb_Sn–O_S", "series": ["Atoms on a site of Sn, beside O on a site of S, in monolayer SnS₂, with what is put in changing", "Monolayers with Sb on the site of a cation beside O on the site of an anion, with the host changing"], "method": "Plane-wave PAW DFT in our DFT code, on a free-standing monolayer that repeats only in its plane, with no symmetry and no vibrations. r²SCAN+rVV10 made 68 rough relaxations in a cell of 36 sites at one k-point, from different sites, remade bonds, random moves and net spins, and from the lowest neutral shapes among 120 relaxations in a learned potential. The search had no starts from the learned potential PET-MAD. In 3,051 other cases its starts gave a neutral form over 0.1 eV (4% of a typical gap) below the other first starts' in 1.0%, and such a form of another defect in 2.4%. That test covered only neutral states. r²SCAN+rVV10 relaxed the lowest few at each charge in the main cell of 108 sites at Γ, and HSE06, which has no dispersion here, relaxed the lowest few of those, and each charge's shape at the next. r²SCAN+rVV10 also tried HSE06's lowest. rev-vdW-DF2 relaxed only r²SCAN+rVV10's lowest, or failing that HSE06's. Each of these three functionals has its own lattice, which is held. Forces were brought under 0.025 eV/Å. The charges from −2 to +2 were tried. The screened hybrid is a single point on HSE06's structure. It is r²SCAN with a share of exact exchange that follows the sheet's calculated screening, from 13% at short range to 100% at long range. Spin–orbit coupling is only in the values that name it, which are single points with any moment along the normal. Each listed charge's lowest state in the main cell was tested by our DFT code's search for lower electronic states. A charged cell is corrected to a lone defect by our own form of the dielectric-slab correction (after Komsa and others, Phys. Rev. X 4, 031044), with r²SCAN+rVV10's static polarisabilities and the far atoms' potentials.", "lab_check_and_known_error": "This kind missed its lab check for levels, sites and ionisation energies, and passed it for the type of doping. The levels were measured by tunnelling in Mo and W dichalcogenides on substrates, while these sheets are free, and are themselves uncertain by 0.1 to 0.35 eV. With spin–orbit shifts added, HSE06's one-electron levels missed 21 measured depths by 0.30 eV on average (14% of the gap, against a mark of 10%), mostly by being shallower, and ordered 87% of clearly different pairs rightly. Its charge transition levels missed 12 by 0.29 eV (15%), the screened hybrid's by 0.27 (14%), and both ordered only 55% rightly. HSE06 had the measured type of doping in 24 of 26 cases, and the site, shape or spin in 10 of 14, some of them measured on thicker crystals, and two hosts' ionisation energies missed by 3% on average. Before doubtful measurements were set aside those were 25 of 29, 10 of 15 and, for three hosts, 6%. No formation energy was checked against a measurement. In r²SCAN+rVV10, and mostly in Mo and W dichalcogenides, a cell about twice as large moved formation energies and levels by 0.02 eV on average (under 1% of the mean energy or gap), though a shallow carrier's can move by 0.2. In that functional VASP repeated 49 formation energies to 0.02 eV on average (0.7% of their mean size), and 99 levels to under 0.01 eV (0.3% of the gap). In 59 cases from across this kind, a search with three times the starts found an HSE06 state that was over 0.1 eV lower (4% of a typical gap) at 10 of 195 charges, by up to 0.85 eV, though at none in a Mo or W dichalcogenide.", "definitions": "A defect counts as named while its guests stay near their sites and no other atom leaves its own by most of a bond. Other defects of the same atoms, such as swaps, weren't searched in full. Charge transition levels are thermodynamic, between the lowest shapes and spins found at each charge, and include the weakly screened energy of charging a sheet in vacuum. Of the band gaps, only the screened hybrid's and G₀W₀'s have that energy too, so a level just beyond another method's edge (a negative depth) can be inside a free sheet's gap. The screened hybrid's depths can be a few tenths of an eV too large, as its gap is mostly wider than G₀W₀'s and lacks spin–orbit coupling. A substrate or a dielectric would narrow the gap, and make donors and acceptors shallower. A carrier spreads over the cell if its mean weight on the outer half of the atoms is over 60% of that on all. A charge that is only such a carrier isn't counted, and a method that doesn't hold a charge has no value for its levels. A defect that is positive at mid-gap acts as a donor, and one that is negative as an acceptor, while a neutral one may still be a deep trap. There two charges are given where a level lies within 0.1 eV, and a neutral defect's spread carrier counts as given up. The screening length is 2π times the in-plane polarisability. One-electron levels are Kohn–Sham eigenvalues above that method's valence band, aligned by the far atoms with no charge correction. They're among the ten bands on either side of the last filled one, less those that spread over the cell. Without spin or spin–orbit coupling each holds two electrons. HSE06's solid reservoirs have r²SCAN+rVV10's cells, which are scaled to its own minimum unless they hold layers, chains or molecules. In a limit that is rich in one of the host's elements, the monolayer sets the other's, and no further compound is considered. A method in which the monolayer is unstable against its elements has no such limits. Heights count from the bent sheet, and nearest atoms are in Å from the defect's middle, with z along the normal. Moments are Hirshfeld's. A small v is a vacancy.", "notes": ["In r²SCAN+rVV10 the level to the charge +2 lies well inside the valence band, and isn't listed.", "At the charge -2, r²SCAN+rVV10 didn't hold a further electron at the defect."], "host_values": {"lattice_constants_Å": {"HSE06": [3.66], "r²SCAN+rVV10": [3.655], "rev-vdW-DF2": [3.683]}, "bonds_in_HSE06_Å": {"Sn–S": [2.56]}, "band_gap_eV": {"HSE06": 2.52, "screened hybrid": 3.58, "r²SCAN+rVV10": 1.95, "rev-vdW-DF2": 1.48, "r²SCAN+rVV10 with spin–orbit coupling": 1.96, "G₀W₀ from r²SCAN, on HSE06's structure": 3.38}, "valence_band_from_the_vacuum_eV": {"HSE06": -7.44, "screened hybrid": -8.03, "r²SCAN+rVV10": -7.11, "rev-vdW-DF2": -6.95, "r²SCAN+rVV10 with spin–orbit coupling": -7.11}, "static_screening_length_in_r²SCAN+rVV10_Å": 46.2, "carriers_trapped_by_the_perfect_sheet": {"about": "In the same cells and methods, the sheet with no defect was searched for a pair of holes or of electrons that traps itself, from joined atoms and broken bonds, and in HSE06 for a single carrier, from a few distortions. A positive depth means that they are lower trapped than in the band, and a negative one that the state is metastable. No barrier to trapping was calculated, and none of this was checked against a measurement.", "states": [{"carriers": "two holes", "structure_in_HSE06": "Of the host's atoms, these have drawn together: S–S from 3.66 to 2.11 Å. Of the host's atoms, these have drawn apart: S–Sn from 2.56 to 3.73 Å and S–Sn from 2.56 to 3.74 Å. The sheet bends by 0.2 Å across the cell.", "transition": "(+2/0)", "above_the_valence_band_eV": {"HSE06": 0.08, "screened hybrid": 0.51, "r²SCAN+rVV10": -0.37}}]}, "formation_energy_eV_per_formula_unit": {"HSE06": -1.36, "r²SCAN+rVV10": -1.38, "rev-vdW-DF2": -1.11}}, "formation_energy_when_neutral_eV": {"from solid Sb (R-3m), O₂ gas, α-Sn and α-S": {"HSE06": 0.11, "r²SCAN+rVV10": -0.14, "rev-vdW-DF2": -0.37}, "on the two limits": "They are lower bounds, since a guest's own compounds with the host's elements may form first, which can raise them by several eV.", "Sn-rich, with Sb from solid Sb (R-3m) and O from O₂ gas": {"HSE06": -0.57, "r²SCAN+rVV10": -0.83, "rev-vdW-DF2": -0.92}, "S-rich, with Sb from solid Sb (R-3m) and O from O₂ gas": {"HSE06": -1.25, "r²SCAN+rVV10": -1.52, "rev-vdW-DF2": -1.48}}, "energy_to_part_it_into_its_two_neutral_defects_eV": {"HSE06": -0.08, "r²SCAN+rVV10": -0.09, "rev-vdW-DF2": -0.08}, "charge_with_the_Fermi_level_at_mid_gap": {"HSE06": "+1", "screened hybrid": "+1", "r²SCAN+rVV10": "+1", "rev-vdW-DF2": "+1 or 0"}, "charges_stable_within_the_gap": {"HSE06": [1, 0, -1], "screened hybrid": [1, 0, -1]}, "charge_transition_levels": [{"transition": "(+1/0)", "from_the_vacuum_eV": {"HSE06": -5.92, "screened hybrid": -6.0, "r²SCAN+rVV10": -6.0, "rev-vdW-DF2": -6.2, "r²SCAN+rVV10 with spin–orbit coupling": -5.99}, "above_the_valence_band_eV": {"HSE06": 1.52, "screened hybrid": 2.03, "r²SCAN+rVV10": 1.12, "rev-vdW-DF2": 0.74, "r²SCAN+rVV10 with spin–orbit coupling": 1.12}, "below_the_conduction_band_eV": {"HSE06": 1.0, "screened hybrid": 1.56, "r²SCAN+rVV10": 0.84, "rev-vdW-DF2": 0.74, "r²SCAN+rVV10 with spin–orbit coupling": 0.84}}, {"transition": "(0/-1)", "from_the_vacuum_eV": {"HSE06": -5.53, "screened hybrid": -5.56, "r²SCAN+rVV10": -5.49, "rev-vdW-DF2": -5.69, "r²SCAN+rVV10 with spin–orbit coupling": -5.49}, "above_the_valence_band_eV": {"HSE06": 1.91, "screened hybrid": 2.47, "r²SCAN+rVV10": 1.62, "rev-vdW-DF2": 1.26, "r²SCAN+rVV10 with spin–orbit coupling": 1.62}, "below_the_conduction_band_eV": {"HSE06": 0.61, "screened hybrid": 1.12, "r²SCAN+rVV10": 0.33, "rev-vdW-DF2": 0.23, "r²SCAN+rVV10 with spin–orbit coupling": 0.33}}], "agreement_of_the_methods": "HSE06, r²SCAN+rVV10 and rev-vdW-DF2 disagree on the sign of the formation energy from the elements, and span 0.48 eV, or 130% of the largest. HSE06, screened hybrid, r²SCAN+rVV10 and rev-vdW-DF2 agree on its charge at mid-gap, though a level lies close to there. From the vacuum, the 4 functionals' (+1/0) levels span 0.28 eV, or 11% of HSE06's gap. From the vacuum, the 4 functionals' (0/-1) levels span 0.20 eV, or 8% of HSE06's gap.", "states": [{"charge": 1, "method": "HSE06", "net_spin_μB": 0, "structure": "One Sb lies 0.09 Å along the normal and 0.12 Å sideways from a site of Sn, with 1 O at 2.06 Å and 5 S at 2.50 (×2), 2.52 (×2) and 2.55 Å. One O lies 0.75 Å inwards and 0.09 Å sideways from a site of S, with 1 Sb at 2.06 Å and 2 Sn at 2.22 Å. The two sites are 2.56 Å apart. The Sb and the O are 2.05 Å apart.", "Bader_charges_e": ["Sb +2.00", "O -1.25"], "one_electron_levels_in_the_gap_eV": {"HSE06": ["2.27: empty, 66% on S, 18% on Sn, 13% on Sb"], "r²SCAN+rVV10 with spin–orbit coupling": ["1.64 (×2): empty"]}, "charge_correction_eV": 0.59, "nearest_atoms": ["Sb 0.00 -0.95 -0.19", "O 0.00 0.95 0.59", "Sn 1.77 2.06 -0.16", "Sn -1.77 2.06 -0.17", "S -1.73 -1.98 1.33", "S 1.72 -1.98 1.34", "S 1.84 -0.06 -1.63", "S -1.83 -0.06 -1.64", "S 0.00 -3.12 -1.52", "S 0.00 3.17 -1.59", "S -1.78 4.10 1.36", "S 1.77 4.10 1.37", "S 3.54 1.03 1.35", "S -3.54 1.03 1.32", "Sn 1.83 -4.23 -0.05", "Sn -1.82 -4.23 -0.05", "Sn 3.69 -1.07 -0.07", "Sn -3.69 -1.07 -0.09"]}, {"charge": 0, "method": "HSE06", "net_spin_μB": 1, "structure": "One Sb lies 0.07 Å along the normal and 0.13 Å sideways from a site of Sn, with 1 O at 2.17 Å and 5 S at 2.57 (×2), 2.66 and 2.68 (×2) Å. One O lies 0.75 Å inwards and 0.06 Å sideways from a site of S, with 2 Sn at 2.15 Å and 1 Sb at 2.17 Å. The two sites are 2.56 Å apart. The Sb and the O are 2.17 Å apart.", "largest_moments_μB": ["Sb 0.17", "S 0.15", "S 0.15", "S 0.11", "S 0.11", "S 0.10", "O 0.06"], "Bader_charges_e": ["Sb +1.69", "O -1.26"], "one_electron_levels_in_the_gap_eV": {"HSE06": ["1.29: up, filled, 68% on S, 19% on Sb, 6% on O, 6% on Sn", "2.07: down, empty, 67% on S, 16% on Sb, 12% on Sn, 5% on O"], "r²SCAN+rVV10 with spin–orbit coupling": ["1.17: filled", "1.52: empty"]}, "nearest_atoms": ["Sb 0.00 -1.02 -0.16", "O 0.00 1.02 0.58", "Sn -1.75 2.00 -0.19", "Sn 1.75 2.00 -0.19", "S 1.85 -2.17 1.40", "S -1.85 -2.17 1.40", "S 1.89 -0.11 -1.64", "S -1.89 -0.11 -1.64", "S 0.00 -3.31 -1.52", "S 0.00 3.14 -1.66", "S 3.54 0.97 1.34", "S -3.53 0.97 1.34", "S 1.77 4.05 1.33", "S -1.77 4.05 1.33", "Sn 1.82 -4.30 -0.03", "Sn -1.82 -4.30 -0.03", "Sn -3.66 -1.16 -0.06", "Sn 3.66 -1.16 -0.06"]}, {"charge": -1, "method": "HSE06", "net_spin_μB": 0, "structure": "One Sb lies 0.10 Å along the normal and 0.15 Å sideways from a site of Sn, with 1 O at 2.36 Å and 5 S at 2.61 (×2), 2.66 and 2.88 (×2) Å. One O lies 0.67 Å inwards and 0.32 Å sideways from a site of S, with 2 Sn at 2.07 Å and 1 Sb at 2.36 Å. The two sites are 2.56 Å apart. The sheet bends by 0.2 Å across the cell. The Sb and the O are 2.36 Å apart.", "Bader_charges_e": ["Sb +1.47", "O -1.27"], "one_electron_levels_in_the_gap_eV": {"HSE06": ["0.11: filled, 92% on S, 6% on Sn", "1.10: filled, 70% on S, 18% on Sb, 7% on O, 6% on Sn"], "r²SCAN+rVV10 with spin–orbit coupling": ["0.11 (×2): filled", "1.10 (×2): filled"]}, "charge_correction_eV": 0.6, "nearest_atoms": ["Sb 0.00 -1.14 0.15", "O 0.00 1.14 0.75", "Sn -1.72 1.89 -0.12", "Sn 1.72 1.89 -0.12", "S 0.00 -3.40 -1.28", "S 1.87 -0.27 -1.46", "S -1.87 -0.26 -1.46", "S -2.07 -2.45 1.66", "S 2.07 -2.45 1.66", "S 0.00 3.03 -1.66", "S -1.78 3.99 1.34", "S 1.78 3.99 1.34", "S -3.55 0.87 1.43", "S 3.55 0.87 1.43", "Sn 1.83 -4.43 0.15", "Sn -1.83 -4.43 0.15", "Sn -3.64 -1.31 0.09", "Sn 3.64 -1.31 0.09"]}], "lowest_neutral_shapes_of_the_search": [{"method": "r²SCAN+rVV10, roughly, in the small cell", "above_the_lowest_eV": 0.0, "net_spin_μB": 1, "structure": "One Sb lies 0.14 Å sideways from a site of Sn, with 1 O at 2.19 Å and 5 S at 2.57 (×2), 2.66 and 2.71 (×2) Å. One O lies 0.74 Å inwards and 0.08 Å sideways from a site of S, with 2 Sn at 2.15 Å and 1 Sb at 2.19 Å. The two sites are 2.57 Å apart. The Sb and the O are 2.19 Å apart."}, {"method": "r²SCAN+rVV10, roughly, in the small cell", "above_the_lowest_eV": 1.65, "net_spin_μB": 1, "structure": "One S lies 0.48 Å beyond the sheet's outer plane of atoms, with 1 S at 2.04 Å and 1 Sn at 2.50 Å. One Sb lies 0.16 Å along the normal and 0.21 Å sideways from a site of Sn, with 1 O at 2.22 Å and 4 S at 2.52, 2.63, 2.78 and 2.90 Å. One O lies 0.72 Å inwards and 0.24 Å sideways from a site of S, with 2 Sn at 2.10 Å and 1 Sb at 2.22 Å. A site of S is empty, and around it Sn–Sn is 3.62 Å, against 3.66 Å in the perfect sheet. Of the host's atoms, these have drawn apart: S–Sn from 2.57 to 3.32 Å. The Sb and the O are 2.21 Å apart."}, {"method": "r²SCAN+rVV10, roughly, in the small cell", "above_the_lowest_eV": 1.88, "net_spin_μB": 1, "structure": "One Sb lies 0.13 Å beyond the sheet's outer plane of atoms, with 1 O at 2.15 Å and 3 S at 2.53, 2.59 and 2.66 Å. One O lies 0.47 Å inwards and 0.51 Å sideways from a site of S, with 2 Sn at 2.07 and 2.19 Å and 1 Sb at 2.15 Å. A site of Sn is empty, and around it S–S is 3.29, 3.33, 3.44, 3.67 (×2), 3.84, 3.91 and 3.94 Å, against 3.61 and 3.66 Å in the perfect sheet. The two sites are 2.57 Å apart. The Sb and the O are 2.16 Å apart."}], "run_times": ["r²SCAN+rVV10 single point in our DFT code (36 atoms): 12 s on 4 vCPUs (AMD EPYC).", "r²SCAN+rVV10 rough relaxations of the search, up to eight in turn, in our DFT code, 15 runs (36 atoms): 26 to 818 s each on 4 vCPUs (AMD EPYC 9755).", "relaxations with a learned potential, and not DFT (36 atoms): 6 s on one shared H100.", "r²SCAN+rVV10 single point in our DFT code, 5 runs (108 atoms): 35 to 185 s each on 16 vCPUs (AMD EPYC, AMD EPYC 9755, Intel Xeon 6975P-C).", "r²SCAN+rVV10 relaxation in our DFT code, 7 runs (108 atoms): 201 to 475 s each on 16 vCPUs (AMD EPYC 9755, Intel Xeon 6975P-C).", "HSE06 single point in our DFT code (108 atoms): 15 s on one H200.", "HSE06 relaxation in our DFT code, 7 runs (108 atoms): 14 to 31 s each on one H100.", "HSE06 search for a lower electronic state in our DFT code, 3 runs (108 atoms): 35 to 42 s each on one H100.", "r²SCAN+rVV10 search for a lower electronic state in our DFT code, 3 runs (108 atoms): 189 to 503 s each on 16 vCPUs (AMD EPYC 9755, Intel Xeon 6975P-C).", "screened hybrid single point in our DFT code (108 atoms): 28 s on one H200.", "screened hybrid single point with a search for a lower electronic state in our DFT code, 3 runs (108 atoms): 45 to 104 s each on one H100.", "rev-vdW-DF2 single point in our DFT code (108 atoms): 37 s on 16 vCPUs (AMD EPYC).", "rev-vdW-DF2 relaxation with a search for a lower electronic state in our DFT code, 3 runs (108 atoms): 143 to 414 s each on 16 vCPUs (AMD EPYC 9755).", "r²SCAN+rVV10 spin–orbit single point in our DFT code (108 atoms): 14 s on one H200.", "r²SCAN+rVV10 spin–orbit single point with a search for a lower electronic state in our DFT code, 3 runs (108 atoms): 13 to 30 s each on one H100."]}